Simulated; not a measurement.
{"formula": "LaCo6Sn4", "space_group": "P-6m2", "property": "orbital make-up of the electronic states", "method": {"name": "r²SCAN, with Löwdin's projections of the states", "program": "our DFT code", "known_error": "In our tests on 61 crystals, our DFT code and VASP agreed within 0.05 eV on a centre and 1 point on a share nine times in ten, but another choice of orbitals often changes a share by 10 to 60% of itself, and typically moves a centre by 0.1 eV, or by 0.3 for an early metal's d and 0.7 for a metal's p."}, "notes": ["Our DFT code projects the states on free atoms' orbitals, made orthogonal by Löwdin's method, and our own script averages over energy, so counts and shares are approximate.", "A shell's centre is the mean energy of the middle 80% of its filled states, over all its element's atoms, and its marks are the means around their 10% and 90% points. Its count includes its share of the bonds, so a formally empty shell has one too.", "Energies are from the Fermi level, and states are counted down to −12 eV, or −17 for La 5d, Sn 5s and Sn 5p. A shell may have gaps between its marks, so its centre is a mean and needn't be a level. Weight in a distant band can pull a mark far out, and the centre too.", "Densities of states are of both spins, and are converged to about 5%, except beside narrow peaks and in dips. Those at the Fermi level are averaged over about 0.1 eV, so beside a steep edge they take in its tail.", "The rest of the states lies in shells that aren't named, such as most elements' outer s, or in no orbital, as between the atoms. Most metals' empty p shells aren't projected on, so their neighbours' counts and shares take in part of that weight.", "The d shell of La is wide enough to take in part of the neighbours' states, so its weight in the filled states and at the Fermi level can be too high.", "The f shell of La is empty in the free atom, so its count is mixed in from other states, and its weight in the filled states and at the Fermi level depends much on the projection.", "These states are calculated without spin–orbit coupling, which would split Sn 5p.", "The remaining notes are on the crystal's structure and ground state.", "r²SCAN puts the magnetic metals Cr, Fe and Co too low in energy beside many of their compounds, so one that has been made can seem unstable, most of all where that element is among its competing phases. r²SCAN puts grey tin, the reference for Sn, about 0.1 eV per atom too far below white tin, the metal (against the real difference in Mehl et al., arXiv:2010.07168). So a metal's formation energy can be about 0.1 eV too high for each Sn atom, as our fit to measured intermetallics also finds, with a wide scatter. That changes its energy above the hull only where elemental Sn is a competing phase.", "r²SCAN can give a metal moments that are too large, or that the real one lacks, and can choose the wrong order."], "structure": {"cell": {"a": 7.189, "c": 4.337}, "sites": [["La", "1a", 0, 0, 0], ["Co", "3j", 0.5547, 0.4453, 0], ["Co", "3k", 0.2188, 0.7812, 0.5], ["Sn", "1c", "1/3", "2/3", 0], ["Sn", "3k", 0.8122, 0.1878, 0.5]], "relaxed_in": "r²SCAN", "starting_structure": "a guess, made by putting other elements into a known structure and scaling its cell"}, "values": {"filled_shells": {"La 5d": {"electrons_per_atom": 2.5, "centre_eV": -2.46, "lower_mark_eV": -7.0, "upper_mark_eV": -0.5}, "La 4f": {"electrons_per_atom": 0.2, "centre_eV": -1.5, "lower_mark_eV": -4.5, "upper_mark_eV": -0.2}, "Co 3d": {"electrons_per_atom": 7.8, "centre_eV": -2.31, "lower_mark_eV": -4.0, "upper_mark_eV": -0.8}, "Sn 5s": {"electrons_per_atom": 1.4, "centre_eV": -7.93, "lower_mark_eV": -10.1, "upper_mark_eV": -3.6}, "Sn 5p": {"electrons_per_atom": 3.0, "centre_eV": -3.29, "lower_mark_eV": -6.3, "upper_mark_eV": -0.9}}, "states_at_the_fermi_level_per_eV_per_atom": 0.35, "mean_states_per_eV_per_atom_in_ranges_from_the_fermi_level": {"−1.5 to 0 eV": 1.01, "−0.3 to 0 eV": 0.51, "0 to 0.3 eV": 0.44, "0 to 1.5 eV": 0.69}, "shares_at_the_fermi_level_percent": {"Co 3d": 59, "Sn 5p": 22, "La 5d": 9, "Sn 5s": 2, "La 4f": 2, "the rest": 6}, "states_at_the_fermi_level_per_eV_per_atom_of_its_element": {"La 5d": 0.36, "La 4f": 0.061, "Co 3d": 0.38, "Sn 5s": 0.02, "Sn 5p": 0.21}}, "ground_state": {"method": "r²SCAN", "program": "our DFT code", "energy_above_hull_meV_per_atom": 227, "magnetic_order": "ferromagnetic"}, "notes_on_the_results": {"notes": ["Within 1.5 eV of the Fermi level the density of states, per eV and atom and averaged over about 0.1 eV, is highest (1.50) at −1.10 eV. Within 1.5 eV of the Fermi level it is lowest (0.34) at +0.05 eV."]}, "run_times": {"this_property": ["Our DFT code, r²SCAN single point with density of states (11 atoms, 288 k-points, 1,815-point k-mesh for the density of states, spin-polarised): 2.5 min on 16 vCPUs (Intel Xeon)."]}}